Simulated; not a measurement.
{"material": "amorphous SiO₂/largely crystalline HfO₂ with an oxide layer of 50% Ac and 50% Ce, at 3.6×10¹⁴ cations/cm²", "family": "thinner and thicker dipole layers between amorphous silica and largely crystalline hafnia", "design": {"dopant": "Ce", "codopant": "Ac", "share": 50, "cations": 4}, "added_cations_1e14_per_cm2": {"Ac": 1.81, "Ce": 1.81}, "method": "Learned potentials made this structure. NEP89 quenched the two films, and PET-MAD relaxed them, and then, with every mass set to 25 u, melted the middle of the stack at 5000 K, held it at 3200 K for 4.5 ps, cooled it to 1400 K in 9 ps and then to 100 K, and relaxed it. r²SCAN at 500 eV (PAW, Γ point, dipole correction) then relaxed it for up to 12 steps, towards 0.12 eV/Å. Atoms tagged 0 stayed where the potentials put them, and those tagged 2 moved as one body. The undoped stacks' and crystalline oxides' values were calculated beforehand in the DFT code, with the same PAW files. A threshold shift is the vacuum step of a blank, which is the same stack with a layer of HfO₂, less this stack's. The blank's layer has as many cations as this one. What HSE06 adds to the blank is taken from a blank with eight. No cell was tested for whether bonds still join the silica to the hafnia.", "check_against_measurements": "At this dose the method failed its check. With La, Al and Y, mean shifts from the blank were 0.165 V off, where predicting no shift gives 0.166, though the three came out in the measured order. From the stack with no layer, which wasn't the check's zero, they were 0.05 V off. The measured values were interpolated or scaled from other doses, and the other elements and quantities are unchecked at this one. No measured shift was compared for Ac. No measured shift was compared for Ce.", "limits": "There is no silicon channel, gate metal or fixed charge, and the layer was put at the interface by hand. The potentials have no explicit long-range electrostatics. PET-MAD's energies favour large dipoles more than r²SCAN's do, so it probably exaggerates differences between layers. The slab's free faces can set its gap. The melt's height is fixed by an assumed volume for each oxide, which the added thickness mostly repeats.", "note": "This is one small glass. Its step scatters from glass to glass by 0.6 to 1.2 V, depending on the layer, so only the mean of many is a prediction. A state's shares are as the DFT code divides it among the atoms, and another division would give other shares.", "zero_of_the_shifts": "The blank only adds HfO₂ to HfO₂, which should shift nothing, yet its vacuum step lies 0.21 ± 0.05 V from that of the stack with no layer, for an unknown cause. So the zero of these shifts is unsure by about that much, and those from the blank were mostly more negative than the measured ones.", "threshold_shift_of_all_cells_V": {"mean": -0.385, "standard_error": 0.079, "cells": 124, "mean_from_the_stack_with_no_layer": -0.179}, "r2SCAN": {"vacuum_step_hafnia_less_silica_eV": -0.798, "slab_gap_eV": 1.157, "highest_filled_state_shares": {"Si": 0.0, "O": 0.95, "Hf": 0.05, "Ac": 0.0, "Ce": 0.0}, "lowest_empty_state_shares": {"Si": 0.0, "O": 0.03, "Hf": 0.0, "Ac": 0.0, "Ce": 0.97}, "threshold_shift_V": -0.269, "largest_force_left_eV_per_angstrom": 0.074, "dopants": {"Ac": {"effective_coordination_number": 5.67, "oxygen_bond_angstrom": 2.579, "share_of_its_oxygens_on_Si": 0.55, "share_of_its_oxygens_on_Hf": 0.73}, "Ce": {"effective_coordination_number": 3.17, "oxygen_bond_angstrom": 2.11, "share_of_its_oxygens_on_Si": 0.67, "share_of_its_oxygens_on_Hf": 0.33}}, "Si_O_Si_bridges": 39, "oxygens_on_one_Si": 19, "O_O_bonds": 0}, "structure_from_the_learned_potentials": {"cell_angstrom": [10.5, 10.5, 28.0], "elements": "Si Si Si O O Si O Si O O O O O Si O Si O Si O O O Si O O Si O O O O O Si Si Si O Si Si O Si O O O O Si O Si O O O O O Si Si O O O Si Si O O O Si O O Si O O O O O O O O Hf O O O Hf O O O O O O O O O O O Hf Hf O O O O Hf O Hf Hf Hf Hf Hf O O O O Hf O Hf O Hf Hf O O O O Hf O O Hf O Hf Hf Hf O O Hf Hf O Hf Hf O O O O Hf O O O O O O O O O O Ac O Ac O O O Ce O O Ce", "tags": "10000010011110101010001000001111110011000001101000111111111011110110100012221221221222211111122111212121121212221121112221122111221221211122122111111111111", "positions_angstrom": [[4.472, 6.144, 12.007], [4.351, 6.326, 8.96], [2.448, 8.462, 8.111], [2.838, 4.144, 6.271], [7.627, 9.33, 5.413], [5.653, 1.527, 7.86], [5.165, 0.751, 9.151], [7.677, 0.293, 6.107], [6.146, 0.677, 6.541], [2.421, 7.97, 19.038], [7.742, 8.338, 12.244], [3.931, 6.237, 10.486], [5.62, 9.569, 16.658], [7.079, 5.138, 6.213], [4.919, 6.748, 17.16], [1.261, 4.443, 6.521], [1.444, 3.444, 10.551], [0.442, 7.311, 6.461], [4.241, 9.768, 11.027], [1.574, 8.473, 6.727], [0.241, 3.421, 5.719], [9.214, 2.897, 6.036], [9.013, 6.1, 12.516], [8.537, 1.519, 5.377], [8.112, 7.9, 6.043], [5.745, 7.101, 8.801], [7.882, 7.853, 7.664], [10.353, 6.924, 7.912], [9.402, 4.126, 9.981], [8.999, 0.105, 12.305], [0.29, 7.283, 9.476], [9.575, 1.364, 11.509], [8.58, 7.207, 11.417], [0.794, 5.935, 10.178], [7.291, 6.694, 8.653], [4.309, 4.074, 6.949], [4.802, 7.689, 12.44], [8.57, 9.361, 13.241], [3.362, 9.729, 8.459], [4.557, 2.524, 7.262], [8.149, 4.062, 5.652], [8.451, 0.153, 7.525], [8.473, 1.536, 8.394], [9.688, 7.936, 10.479], [3.815, 0.113, 9.741], [7.405, 5.312, 7.805], [1.434, 8.404, 9.373], [3.285, 7.091, 8.025], [7.002, 2.208, 8.463], [9.685, 7.836, 5.609], [4.015, 9.162, 12.514], [3.606, 7.822, 17.83], [7.725, 6.443, 10.207], [3.213, 5.6, 12.871], [9.158, 2.738, 12.403], [8.92, 2.879, 14.069], [2.028, 2.108, 11.247], [9.595, 1.585, 14.815], [8.985, 1.377, 9.973], [4.376, 4.826, 8.384], [2.76, 6.052, 14.383], [5.744, 5.187, 12.238], [4.941, 9.809, 13.707], [0.467, 4.409, 9.695], [0.984, 4.418, 8.14], [2.716, 1.234, 10.057], [2.482, 9.228, 12.927], [9.368, 2.627, 7.634], [7.352, 2.575, 14.33], [7.318, 6.586, 5.479], [1.026, 5.926, 5.883], [5.529, 4.662, 6.024], [1.296, 9.757, 18.497], [3.807, 6.302, 20.801], [6.294, 1.056, 22.56], [3.807, 9.802, 20.803], [6.188, 3.049, 17.818], [6.336, 6.303, 20.603], [1.089, 6.298, 20.624], [5.122, 4.62, 18.919], [6.293, 4.554, 22.557], [3.494, 1.049, 22.621], [7.615, 7.868, 18.432], [8.734, 8.05, 22.623], [1.048, 4.549, 22.58], [6.294, 8.059, 22.553], [9.063, 2.796, 20.809], [0.536, 2.988, 17.008], [6.522, 9.681, 18.471], [3.749, 4.798, 17.127], [4.982, 8.229, 18.954], [10.247, 4.643, 18.977], [10.336, 8.035, 18.906], [6.336, 9.809, 20.599], [2.346, 6.3, 22.204], [0.203, 0.98, 19.008], [1.103, 6.265, 18.519], [9.45, 4.151, 17.186], [10.181, 1.047, 21.103], [7.747, 1.006, 15.789], [7.587, 9.801, 22.188], [0.317, 9.403, 16.698], [1.09, 9.801, 20.623], [5.541, 0.992, 18.724], [3.692, 2.749, 17.509], [2.345, 2.798, 22.203], [10.155, 6.205, 16.843], [10.178, 4.547, 21.106], [2.303, 4.582, 18.628], [7.586, 6.3, 22.19], [2.345, 9.8, 22.204], [9.063, 9.798, 20.807], [8.213, 7.327, 15.547], [5.85, 1.6, 16.213], [6.338, 2.799, 20.601], [1.659, 2.574, 18.553], [6.291, 2.601, 11.678], [8.109, 2.517, 17.175], [7.586, 2.797, 22.19], [3.494, 8.05, 22.62], [4.925, 4.552, 21.084], [9.722, 6.447, 14.431], [6.388, 6.255, 18.522], [1.091, 2.794, 20.621], [3.809, 2.801, 20.805], [9.197, 8.232, 17.143], [4.078, 0.674, 16.958], [2.948, 2.275, 12.527], [4.924, 8.054, 21.082], [4.926, 1.052, 21.083], [2.643, 0.763, 18.451], [1.05, 8.051, 22.581], [8.732, 4.547, 22.621], [3.813, 7.234, 14.812], [10.179, 8.05, 21.106], [7.599, 4.808, 18.023], [3.074, 4.668, 15.214], [8.168, 10.11, 17.304], [1.05, 1.051, 22.581], [8.736, 1.046, 22.622], [3.161, 9.225, 17.062], [9.064, 6.299, 20.811], [3.493, 4.551, 22.619], [2.581, 6.599, 17.137], [5.548, 4.18, 16.329], [4.752, 2.91, 14.0], [7.636, 9.901, 14.449], [1.275, 10.418, 14.479], [0.674, 1.24, 11.687], [9.35, 4.319, 14.786], [1.188, 6.448, 14.402], [5.702, 8.213, 14.915], [9.864, 8.544, 13.801], [3.153, 1.09, 15.292], [7.402, 3.936, 11.005]]}, "structure_after_r2SCAN": {"cell_angstrom": [10.5, 10.5, 28.0], "elements": "Si Si Si O O Si O Si O O O O O Si O Si O Si O O O Si O O Si O O O O O Si Si Si O Si Si O Si O O O O Si O Si O O O O O Si Si O O O Si Si O O O Si O O Si O O O O O O O O Hf O O O Hf O O O O O O O O O O O Hf Hf O O O O Hf O Hf Hf Hf Hf Hf O O O O Hf O Hf O Hf Hf O O O O Hf O O Hf O Hf Hf Hf O O Hf Hf O Hf Hf O O O O Hf O O O O O O O O O O Ac O Ac O O O Ce O O Ce", "tags": "10000010011110101010001000001111110011000001101000111111111011110110100012221221221222211111122111212121121212221121112221122111221221211122122111111111111", "positions_angstrom": [[4.5, 6.048, 11.92], [4.351, 6.326, 8.96], [2.448, 8.462, 8.111], [2.838, 4.144, 6.271], [7.627, 9.33, 5.413], [5.653, 1.527, 7.86], [5.186, 0.736, 9.144], [7.677, 0.293, 6.107], [6.146, 0.677, 6.541], [2.321, 7.801, 18.804], [7.678, 8.2, 12.172], [3.863, 6.22, 10.453], [5.547, 9.386, 16.47], [7.079, 5.138, 6.213], [4.832, 6.583, 16.945], [1.261, 4.443, 6.521], [1.387, 3.376, 10.536], [0.442, 7.311, 6.461], [4.291, 9.734, 10.991], [1.574, 8.473, 6.727], [0.241, 3.421, 5.719], [9.214, 2.897, 6.036], [8.964, 5.937, 12.43], [8.537, 1.519, 5.377], [8.112, 7.9, 6.043], [5.745, 7.101, 8.801], [7.882, 7.853, 7.664], [10.353, 6.924, 7.912], [9.387, 4.086, 9.917], [8.969, -0.034, 12.235], [0.301, 7.254, 9.48], [9.538, 1.233, 11.452], [8.574, 7.094, 11.378], [0.786, 5.897, 10.183], [7.291, 6.694, 8.653], [4.309, 4.074, 6.949], [4.806, 7.589, 12.374], [8.517, 9.212, 13.152], [3.362, 9.729, 8.459], [4.557, 2.524, 7.262], [8.149, 4.062, 5.652], [8.451, 0.153, 7.525], [8.473, 1.536, 8.394], [9.681, 7.877, 10.485], [3.839, 0.097, 9.728], [7.405, 5.312, 7.805], [1.438, 8.382, 9.377], [3.285, 7.091, 8.025], [7.002, 2.208, 8.463], [9.685, 7.836, 5.609], [3.993, 9.048, 12.427], [3.505, 7.66, 17.595], [7.738, 6.371, 10.162], [3.294, 5.366, 12.755], [9.136, 2.618, 12.306], [8.861, 2.735, 13.954], [1.961, 2.018, 11.19], [9.529, 1.439, 14.685], [8.958, 1.306, 9.939], [4.376, 4.826, 8.384], [2.714, 5.837, 14.217], [5.837, 5.181, 12.05], [4.878, 9.676, 13.655], [0.453, 4.38, 9.682], [0.984, 4.418, 8.14], [2.732, 1.216, 10.009], [2.446, 9.036, 12.746], [9.368, 2.627, 7.634], [7.297, 2.436, 14.186], [7.318, 6.586, 5.479], [1.026, 5.926, 5.883], [5.529, 4.662, 6.024], [1.192, 9.599, 18.272], [3.691, 6.133, 20.565], [6.178, 0.887, 22.324], [3.691, 9.633, 20.567], [6.109, 2.874, 17.658], [6.22, 6.134, 20.367], [0.973, 6.129, 20.388], [5.023, 4.463, 18.708], [6.177, 4.385, 22.321], [3.378, 0.879, 22.385], [7.507, 7.704, 18.219], [8.618, 7.881, 22.387], [0.932, 4.38, 22.344], [6.178, 7.89, 22.317], [8.947, 2.626, 20.573], [0.453, 2.857, 16.81], [6.433, 9.509, 18.28], [3.655, 4.622, 16.961], [4.868, 8.066, 18.726], [10.135, 4.52, 18.749], [10.229, 7.87, 18.679], [6.22, 9.64, 20.363], [2.23, 6.13, 21.968], [0.103, 0.813, 18.764], [1.011, 6.105, 18.29], [9.351, 3.991, 16.985], [10.065, 0.878, 20.868], [7.688, 0.864, 15.646], [7.471, 9.631, 21.952], [0.204, 9.265, 16.487], [0.974, 9.631, 20.387], [5.442, 0.824, 18.537], [3.579, 2.578, 17.324], [2.229, 2.629, 21.967], [10.074, 6.075, 16.584], [10.062, 4.378, 20.87], [2.203, 4.424, 18.444], [7.47, 6.131, 21.954], [2.229, 9.63, 21.968], [8.947, 9.629, 20.571], [8.081, 7.184, 15.366], [5.786, 1.424, 16.053], [6.222, 2.629, 20.365], [1.579, 2.406, 18.34], [6.247, 2.522, 11.516], [8.034, 2.358, 17.032], [7.47, 2.628, 21.954], [3.378, 7.88, 22.384], [4.809, 4.383, 20.848], [9.693, 6.294, 14.334], [6.298, 6.089, 18.302], [0.975, 2.625, 20.385], [3.693, 2.632, 20.569], [9.094, 8.104, 16.946], [3.998, 0.497, 16.784], [2.808, 2.122, 12.515], [4.808, 7.884, 20.846], [4.81, 0.883, 20.848], [2.554, 0.579, 18.261], [0.934, 7.882, 22.345], [8.616, 4.378, 22.385], [3.755, 7.028, 14.648], [10.063, 7.881, 20.87], [7.509, 4.647, 17.832], [2.98, 4.461, 15.062], [8.073, 9.966, 17.147], [0.934, 0.882, 22.345], [8.62, 0.877, 22.386], [3.075, 9.059, 16.819], [8.948, 6.13, 20.575], [3.377, 4.382, 22.383], [2.489, 6.425, 16.91], [5.463, 4.0, 16.162], [4.675, 2.711, 13.93], [7.569, 9.75, 14.338], [1.22, 10.332, 14.25], [0.633, 1.084, 11.566], [9.274, 4.17, 14.662], [1.15, 6.221, 14.164], [5.649, 8.028, 14.778], [9.811, 8.385, 13.692], [3.123, 0.958, 15.126], [7.399, 3.863, 10.949]]}, "run_times": ["melt and quench of 2 cells with the learned potential PET-MAD, 64 runs (155 atoms): 1,849 to 4,348 s each on 4 vCPUs (AMD EPYC, Intel Xeon).", "r²SCAN relaxation, 128 runs (155 atoms): 403 to 8,822 s each on 16 vCPUs (AMD EPYC, Intel Xeon).", "HSE06 single point, 4 runs (155 atoms): 722 to 1,228 s each on 16 vCPUs (AMD EPYC, Intel Xeon)."]}